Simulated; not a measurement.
{"formula": "SrVGe3", "space_group": "P6_3/mmc", "property": "altermagnetism and spin splitting", "method": {"name": "r²SCAN", "program": "dft", "known_error": "Its classing of a given order agreed with a second analysis for all 137 antiferromagnets in our tests, so it is as sure as the calculated order and structure."}, "caution": "Some of these results are doubtful; see the notes after them.", "values": {"is_altermagnet": false, "largest_spin_moment_within_a_sphere_μB": 0.8, "best_other_order_less_best_altermagnet_meV_per_magnetic_atom": -2.9}, "structure": {"cell": {"a": 6.257, "c": 5.815}, "sites": [["Sr", "2c", "1/3", "2/3", 0.25], ["V", "2a", 0, 0, 0], ["Ge", "6h", 0.8052, 0.6104, 0.25]], "relaxed_in": "r²SCAN", "starting_structure": "a calculated one from the Alexandria database"}, "ground_state": {"method": "r²SCAN", "program": "dft", "energy_above_hull_meV_per_atom": 70, "magnetic_order": "antiferromagnetic"}, "notes_on_the_results": {"notes": ["In the calculated order, spins are opposed in all of the V–V pairs at 2.91 Å. The real crystal's pattern can be another.", "It isn't an altermagnet, since a translation takes one spin's atoms to the other's, which makes the two spins' bands the same at every k-point. Of the orders that were searched, the best altermagnet lies within 4 meV per V of it, which is too close to rank. That compares the best order of each sort on the structure and k-points of the search's rougher runs, and so leaves out what each gains by relaxing.", "The remaining notes are on the crystal's structure and ground state.", "Only some starts reach its moments, and DFT often gives such a metal moments that the real one lacks, so this one's may not be real."]}}